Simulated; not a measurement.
{"formula": "InRhO3", "space_group": "Pnma", "property": "Seebeck coefficient against doping and temperature", "of": {"carriers": "holes"}, "method": {"name": "Boltzmann equation at a constant relaxation time, on HSE06's bands with spin–orbit coupling, as our own script fitted them to its levels and r²SCAN's", "program": "The DFT code and BoltzTraP2 26.3.1", "known_error": "In our tests on 16 doped crystals with gaps under 1 eV in r²SCAN, it missed 66 measured coefficients by 20 μV/K in the median, and nine in ten by under 70."}, "notes": ["BoltzTraP2 interpolated the bands from 264 k-points that symmetry leaves distinct, and misses further points near the edges by about 1 meV.", "Each mass is that of one parabolic band with as many holes and the same conductivity or Seebeck coefficient.", "The values without an axis are for grains of all orientations side by side.", "While one sign of carrier conducts, the coefficient depends on how the relaxation time changes with energy, and not on its length. The second set of values has scattering in proportion to the density of states, which in doped crystals missed measurements by more, nearly always falling short, and sometimes had the wrong sign.", "Doping only moves the Fermi level in the static crystal's bands, which is crude at 10²¹ per cm³. Phonon drag and polarons are left out, and whether the crystal can be so doped or so heated isn't calculated.", "The remaining notes are on the crystal's structure and ground state.", "A real form can lie above another if it is made at high pressure or temperature. DFT can also misrank two forms, as r²SCAN puts rutile above anatase, and hcp Co above bcc.", "The gap of an oxide of Zn, Cd, In or tetravalent Sn in r²SCAN is often half the real one."], "caution": "Some of these results are doubtful; see the notes after them.", "structure": {"cell": {"a": 5.435, "b": 7.729, "c": 5.255}, "sites": [["In", "4c", 0.0646, 0.25, 0.4744], ["Rh", "4a", 0, 0, 0], ["O", "4c", 0.431, 0.25, 0.6374], ["O", "8d", 0.1983, 0.5775, 0.695]], "relaxed_in": "r²SCAN", "starting_structure": "a calculated one from the Materials Project"}, "values": {"net_doping_per_cm3": [1e+18, 1e+19, 1e+20, 1e+21], "seebeck_coefficient_microvolt_per_K": {"300 K": [740, 542, 344, 149], "600 K": [800, 602, 403, 206], "900 K": [832, 634, 435, 237]}, "seebeck_coefficient_with_scattering_by_density_of_states_microvolt_per_K": {"300 K": [696, 498, 305, 130], "600 K": [774, 575, 378, 183], "900 K": [809, 611, 413, 215]}, "seebeck_coefficient_by_axis_microvolt_per_K": {"a": {"300 K": [738, 540, 342, 150], "600 K": [803, 605, 407, 210], "900 K": [836, 638, 439, 241]}, "b": {"300 K": [738, 540, 342, 144], "600 K": [785, 586, 388, 188], "900 K": [815, 617, 418, 219]}, "c": {"300 K": [743, 545, 347, 152], "600 K": [806, 608, 409, 212], "900 K": [838, 640, 441, 243]}}, "conductivity_over_relaxation_time_1e18_per_ohm_m_s": {"300 K": [0.012, 0.12, 1.2, 12], "600 K": [0.01, 0.1, 1.0, 9.9], "900 K": [0.0087, 0.087, 0.87, 8.3]}, "conductivity_over_relaxation_time_by_axis_1e18_per_ohm_m_s": {"a": {"300 K": [0.015, 0.15, 1.5, 14], "600 K": [0.013, 0.13, 1.3, 12], "900 K": [0.011, 0.11, 1.1, 10]}, "b": {"300 K": [0.0093, 0.092, 0.92, 8.7], "600 K": [0.0073, 0.073, 0.72, 6.7], "900 K": [0.0056, 0.056, 0.56, 5.2]}, "c": {"300 K": [0.013, 0.13, 1.3, 12], "600 K": [0.011, 0.11, 1.1, 11], "900 K": [0.0098, 0.098, 0.98, 9.4]}}, "fermi_level_below_the_valence_band_top_eV": {"300 K": [-0.16, -0.1, -0.03, 0.04], "600 K": [-0.37, -0.25, -0.13, 0.0], "900 K": [-0.6, -0.42, -0.24, -0.05]}, "conductivity_mass_in_electron_masses": {"300 K": [2.3, 2.3, 2.3, 2.4], "600 K": [2.7, 2.7, 2.7, 2.8], "900 K": [3.2, 3.2, 3.2, 3.4]}, "seebeck_mass_in_electron_masses": {"300 K": [6.7, 6.7, 6.7, 6.1], "600 K": [5.4, 5.4, 5.3, 5.0], "900 K": [4.6, 4.6, 4.6, 4.4]}, "highest_power_factor_over_relaxation_time_1e10_W_per_m_K2_s": {"300 K": 27, "600 K": 42, "900 K": 47}, "doping_at_that_power_factor_per_cm3": {"300 K": 7e+20, "600 K": 1e+21, "900 K": 1e+21}, "seebeck_coefficient_at_that_power_factor_microvolt_per_K": {"300 K": 174, "600 K": 206, "900 K": 237}, "gap_of_these_bands_eV": 2.17}, "ground_state": {"method": "r²SCAN", "program": "dft", "energy_above_hull_meV_per_atom": 47, "magnetic_order": "none"}, "notes_on_the_results": {"notes": ["The bands are r²SCAN's, corrected by a fit to HSE06's own levels at 52 k-points. Near the edges the fit misses a point that is left out of it by about 8 meV, on average.", "The bands have a gap of 2.17 eV, against a gap of 0.91 eV in r²SCAN with spin–orbit coupling.", "Within 0.3 eV of their top, the valence bands have maxima at Γ (one valley), at the zone-boundary point k = (0.5, 0, 0.5) (one valley, shared by 2 bands, 0.01 eV lower), at a point near k = (0.17, 0, 0) (2 valleys, 0.17 eV lower) and at the zone-boundary point k = (0.5, 0.5, 0.5) (one valley, shared by 2 bands, 0.27 eV lower). Here k is in the reciprocal axes of the conventional cell. Valleys with a barrier of under 15 meV between them count as one.", "The highest power factor is sought among the dopings of 10¹⁷ to 10²¹ per cm³ that give the coefficient the carriers' own sign, and leave the Fermi level within 0.5 eV of the gap. At 600 and 900 K it is still rising at one of those limits.", "The remaining notes are on the crystal's structure and ground state.", "Another structure of this formula, one from the Materials Project in space group P2_1/c, lies 30 meV per atom below the crystal."]}, "run_times": {"this_property": ["r²SCAN+SOC single point with band energies, 7 runs (20 atoms, 90 k-points): from 15 s (bands at 29 k-points) to 42 s (bands at 45 k-points) on 16 vCPUs, summing to 3.5 min.", "Gaussian-process model of a hybrid's correction to the bands, 4 runs: 1 to 3 s each on 4 vCPUs (Intel Xeon), summing to 9 s.", "HSE06+SOC single point with band energies, 6 runs (20 atoms, 24 k-points, light settings): from 76 s (bands at 9 k-points) to 1.8 min (bands at 6 k-points) on 32 vCPUs (AMD EPYC), summing to 9.8 min.", "BoltzTraP2, band interpolation and Boltzmann transport (20 atoms, 17 bands, 264 irreducible k-points): 7 s on 4 vCPUs (Intel Xeon).", "BoltzTraP2, band interpolation and search for valleys (20 atoms, 17 bands, 264 irreducible k-points): 3 s on 4 vCPUs (Intel Xeon).", "Together these used 6.2 vCPU-hours."]}}